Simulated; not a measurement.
{"material": "amorphous SiO₂/largely crystalline HfO₂ with an oxide layer of 75% Gd and 25% Li", "family": "dipole layers between amorphous silica and largely crystalline hafnia", "design": {"dopant": "Gd", "codopant": "Li", "share": 25}, "added_cations_1e14_per_cm2": {"Gd": 5.44, "Li": 1.81}, "method": "Learned potentials made this structure. NEP89 quenched the two films, and PET-MAD relaxed them, and then, with every mass set to 25 u, melted the middle of the stack at 5000 K, held it at 3200 K for 4.5 ps, cooled it to 1400 K in 9 ps and then to 100 K, and relaxed it. r²SCAN in VASP at 420 eV (PAW, Γ point, dipole correction) then relaxed it for up to 12 steps, towards 0.12 eV/Å. Atoms tagged 0 stayed where the potentials put them, and those tagged 2 moved as one body. A threshold shift is the vacuum step of a blank, which is the same stack with a layer of HfO₂, less this stack's. The learned potential is poor for open 4f shells, so it melted Y in place of Gd, and only the DFT relaxation tells the two apart. There Gd is trivalent, with its 4f electrons held in the core, so their levels are left out of the gap. Our DFT code has no PAW file of Eu, Gd or Yb with 4f in the core, so VASP calculated these cells. The undoped ones are our DFT code's.", "check_against_measurements": "This method missed its check: for six elements, differences between mean shifts were 0.32 V off, where 0.25 was allowed and predicting no change gives 0.44. That supports a large change's direction, and not its size. The other quantities are unchecked. Measured with Gd alone, in other stacks: about −0.35 V from a cap of unknown dose, though +0.11 V without the gate's silicon overlayer (Caraveo-Frescas et al., Applied Physics Letters, 2012). No measured shift was compared for Li.", "limits": "There is no silicon channel, gate metal or fixed charge, and the layer was put at the interface by hand. The potentials have no explicit long-range electrostatics. PET-MAD's energies favour large dipoles more than r²SCAN's do, so it probably exaggerates differences between layers. The slab's free faces can set its gap. The melt's height is fixed by an assumed volume for each oxide, which the added thickness mostly repeats.", "note": "This is one small glass. Its step scatters from glass to glass by 0.6 to 1.2 V, depending on the layer, so only the mean of many is a prediction. A state's shares are of its weight inside VASP's PAW spheres, and another division would give other shares.", "zero_of_the_shifts": "The blank only adds HfO₂ to HfO₂, which should shift nothing, yet its vacuum step lies 0.26 ± 0.05 V from that of the stack with no layer, for an unknown cause. So the zero of these shifts is unsure by about that much, and those from the blank were mostly more negative than the measured ones.", "threshold_shift_of_all_cells_V": {"mean": -0.629, "standard_error": 0.085, "cells": 126, "mean_from_the_stack_with_no_layer": -0.366}, "r2SCAN": {"vacuum_step_hafnia_less_silica_eV": 0.101, "slab_gap_eV": 3.787, "highest_filled_state_shares": {"O": 0.86, "Si": 0.0, "Hf": 0.13, "Gd": 0.0, "Li": 0.01}, "lowest_empty_state_shares": {"O": 0.54, "Si": 0.37, "Hf": 0.02, "Gd": 0.07, "Li": 0.0}, "threshold_shift_V": -1.156, "largest_force_left_eV_per_angstrom": 0.575, "dopants": {"Gd": {"effective_coordination_number": 5.26, "oxygen_bond_angstrom": 2.298, "share_of_its_oxygens_on_Si": 0.5, "share_of_its_oxygens_on_Hf": 0.58}, "Li": {"effective_coordination_number": 2.58, "oxygen_bond_angstrom": 1.82, "share_of_its_oxygens_on_Si": 0.33, "share_of_its_oxygens_on_Hf": 0.67}}, "Si_O_Si_bridges": 41, "oxygens_on_one_Si": 13, "O_O_bonds": 0}, "structure_from_the_learned_potentials": {"cell_angstrom": [10.5, 10.5, 29.0], "elements": "O Si O O O Si Si Si Si O O Si O O Si O O Si O O O Si O O O O O Si Si Si O O O O O Si O Si O Si O O O Si Si O O O Si Si O O Si O Si O O O O O O Si O O Si O O O O O O Si Hf O O Hf O Hf O Hf O O Hf O Hf O O O O O Hf Hf Hf O O Hf O O O Hf O Hf O Hf O O O O Hf Hf Hf Hf O Hf O O O Hf O O O O O Hf O Hf O O O O Hf O O O O Hf O O O O O Hf O O O Gd O Gd Gd O O Gd Li O O O Gd O Li Gd O O", "tags": "000101101000011110101101111000110100010111000001100111101000011001010111222211211122221111112221221122221111221112222112212122111112211121222211111111111111111111", "positions_angstrom": [[9.705, 2.914, 5.372], [5.353, 4.503, 6.783], [2.316, 9.972, 5.897], [6.425, 3.823, 10.805], [0.91, 6.389, 7.713], [9.423, 6.26, 12.03], [5.035, 10.336, 11.971], [0.956, 6.766, 6.113], [1.784, 6.763, 11.952], [6.154, 0.969, 7.978], [7.594, 1.298, 5.81], [10.492, 2.656, 8.522], [0.578, 3.699, 7.427], [7.747, 8.878, 10.069], [3.721, 3.631, 9.47], [1.576, 6.764, 10.327], [1.886, 10.011, 10.491], [9.18, 1.547, 6.149], [1.138, 9.941, 13.196], [6.654, 5.392, 6.404], [2.456, 5.441, 12.547], [2.214, 9.663, 12.063], [1.204, 1.643, 8.9], [5.69, 8.939, 12.358], [3.506, 0.053, 12.475], [5.773, 0.97, 12.891], [9.807, 4.688, 12.055], [7.882, 5.614, 7.409], [3.874, 9.891, 6.434], [2.011, 6.292, 8.898], [0.93, 5.747, 15.987], [6.445, 6.422, 10.045], [5.508, 2.968, 6.266], [0.296, 7.022, 12.543], [10.183, 0.298, 5.799], [0.75, 9.684, 6.362], [4.953, 0.424, 5.731], [7.825, 7.332, 9.69], [9.308, 1.839, 7.747], [2.886, 3.852, 12.402], [9.913, 10.436, 10.086], [3.847, 3.818, 11.055], [0.666, 5.363, 5.29], [6.073, 1.426, 6.413], [3.725, 6.947, 6.596], [9.153, 5.271, 6.564], [5.13, 4.514, 8.404], [2.521, 4.636, 9.026], [10.42, 3.28, 11.56], [10.303, 4.247, 6.106], [4.221, 5.457, 6.138], [10.056, 3.265, 9.956], [0.845, 0.076, 9.366], [5.052, 10.391, 10.354], [6.456, 4.826, 9.63], [3.804, 10.355, 7.998], [9.61, 2.147, 12.386], [2.442, 7.147, 5.66], [4.506, 8.368, 6.359], [0.769, 9.697, 7.996], [0.193, 8.203, 5.896], [8.467, 10.186, 10.789], [6.394, 2.758, 16.258], [7.91, 7.113, 8.06], [4.909, 0.551, 8.947], [2.69, 8.083, 12.204], [7.689, 4.542, 8.63], [4.135, 2.123, 9.113], [3.37, 6.848, 8.192], [7.545, 0.957, 10.605], [9.079, 6.664, 10.472], [7.707, 2.679, 15.276], [0.884, 6.608, 23.271], [0.876, 2.606, 21.703], [0.884, 5.132, 21.887], [4.382, 1.354, 23.284], [2.326, 1.513, 19.164], [0.806, 8.143, 19.321], [2.634, 5.458, 23.703], [8.558, 7.811, 16.489], [7.873, 1.178, 14.609], [2.63, 9.137, 19.971], [6.131, 4.018, 22.177], [6.134, 0.206, 23.71], [0.88, 1.351, 23.283], [7.88, 10.385, 21.889], [7.505, 0.91, 19.09], [1.366, 9.188, 17.622], [5.754, 5.747, 16.083], [8.197, 6.584, 12.958], [4.163, 2.65, 19.531], [2.881, 10.493, 17.982], [7.882, 6.607, 23.274], [4.379, 7.855, 21.696], [0.882, 10.386, 21.882], [8.139, 2.803, 19.504], [2.631, 2.648, 23.658], [7.877, 2.608, 21.698], [6.895, 7.748, 15.041], [5.14, 7.936, 16.228], [6.134, 7.897, 23.651], [7.881, 1.356, 23.282], [4.383, 10.382, 21.895], [2.632, 4.016, 22.182], [6.999, 8.648, 17.416], [2.9, 0.785, 16.212], [9.832, 9.178, 20.035], [8.038, 4.247, 18.015], [6.132, 9.269, 22.179], [9.631, 9.272, 22.168], [6.012, 4.553, 17.643], [0.844, 2.893, 19.562], [5.206, 9.775, 15.33], [4.383, 6.602, 23.278], [2.626, 7.9, 23.649], [9.624, 2.652, 23.66], [7.878, 7.857, 21.689], [6.833, 5.757, 14.237], [2.386, 6.714, 19.069], [9.633, 5.463, 23.701], [4.381, 5.131, 21.888], [9.664, 3.967, 20.159], [9.632, 7.903, 23.639], [4.162, 7.654, 19.601], [4.379, 2.604, 21.698], [2.631, 9.268, 22.174], [2.679, 3.899, 20.083], [0.908, 4.082, 17.949], [5.069, 6.214, 18.525], [5.865, 8.951, 20.096], [9.844, 4.707, 16.787], [9.633, 0.208, 23.699], [6.132, 5.456, 23.702], [10.078, 7.299, 17.746], [4.187, 3.664, 17.749], [6.205, 10.076, 18.596], [2.627, 0.206, 23.702], [4.724, 0.924, 18.589], [7.882, 5.135, 21.886], [0.884, 7.857, 21.685], [6.129, 2.649, 23.653], [9.63, 4.02, 22.182], [6.078, 3.531, 19.734], [4.38, 8.924, 17.93], [5.346, 5.96, 13.179], [2.695, 5.346, 17.419], [7.316, 3.702, 14.035], [1.192, 7.893, 15.803], [7.318, 2.416, 12.122], [8.584, 5.944, 15.828], [1.49, 3.117, 11.896], [6.994, 9.59, 13.959], [9.25, 0.145, 19.225], [9.558, 9.056, 15.314], [9.214, 3.078, 15.793], [8.676, 9.916, 12.41], [9.948, 0.468, 13.866], [3.513, 3.106, 13.662], [5.235, 7.196, 11.929], [4.406, 1.476, 14.912], [9.847, 1.799, 18.896], [3.263, 7.262, 16.054]]}, "structure_after_r2SCAN": {"cell_angstrom": [10.5, 10.5, 29.0], "elements": "O Si O O O Si Si Si Si O O Si O O Si O O Si O O O Si O O O O O Si Si Si O O O O O Si O Si O Si O O O Si Si O O O Si Si O O Si O Si O O O O O O Si O O Si O O O O O O Si Hf O O Hf O Hf O Hf O O Hf O Hf O O O O O Hf Hf Hf O O Hf O O O Hf O Hf O Hf O O O O Hf Hf Hf Hf O Hf O O O Hf O O O O O Hf O Hf O O O O Hf O O O O Hf O O O O O Hf O O O Gd O Gd Gd O O Gd Li O O O Gd O Li Gd O O", "tags": "000101101000011110101101111000110100010111000001100111101000011001010111222211211122221111112221221122221111221112222112212122111112211121222211111111111111111111", "positions_angstrom": [[9.705, 2.914, 5.372], [5.353, 4.503, 6.783], [2.316, 9.972, 5.897], [6.323, 3.841, 10.756], [0.91, 6.389, 7.713], [9.332, 6.333, 11.96], [4.742, 10.439, 12.009], [0.956, 6.766, 6.113], [1.702, 6.803, 11.93], [6.154, 0.969, 7.978], [7.594, 1.298, 5.81], [10.492, 2.656, 8.522], [0.578, 3.699, 7.427], [7.655, 8.898, 10.082], [3.7, 3.61, 9.504], [1.564, 6.814, 10.308], [1.693, 9.978, 10.522], [9.18, 1.547, 6.149], [0.838, 9.854, 13.24], [6.654, 5.392, 6.404], [2.319, 5.468, 12.505], [1.958, 9.705, 12.109], [1.204, 1.643, 8.9], [5.388, 9.045, 12.402], [3.202, 0.162, 12.472], [5.503, 1.095, 12.847], [9.715, 4.767, 11.993], [7.882, 5.614, 7.409], [3.874, 9.891, 6.434], [2.011, 6.292, 8.898], [0.313, 6.116, 15.685], [6.456, 6.453, 9.994], [5.508, 2.968, 6.266], [0.203, 7.065, 12.544], [10.183, 0.298, 5.799], [0.75, 9.684, 6.362], [4.953, 0.424, 5.731], [7.826, 7.369, 9.667], [9.308, 1.839, 7.747], [2.762, 3.895, 12.391], [9.776, 10.507, 9.984], [3.755, 3.72, 11.094], [0.666, 5.363, 5.29], [6.073, 1.426, 6.413], [3.725, 6.947, 6.596], [9.153, 5.271, 6.564], [5.13, 4.514, 8.404], [2.526, 4.652, 9.057], [10.321, 3.349, 11.53], [10.303, 4.247, 6.106], [4.221, 5.457, 6.138], [10.021, 3.3, 9.919], [0.75, 0.089, 9.356], [4.876, 10.469, 10.392], [6.43, 4.849, 9.604], [3.804, 10.355, 7.998], [9.506, 2.238, 12.357], [2.442, 7.147, 5.66], [4.506, 8.368, 6.359], [0.769, 9.697, 7.996], [0.193, 8.203, 5.896], [8.326, 10.291, 10.704], [6.031, 2.897, 15.973], [7.91, 7.113, 8.06], [4.909, 0.551, 8.947], [2.499, 8.158, 12.292], [7.689, 4.542, 8.63], [4.127, 2.137, 9.058], [3.37, 6.848, 8.192], [7.378, 1.014, 10.363], [9.133, 6.736, 10.379], [7.405, 2.903, 15.062], [0.239, 6.77, 22.583], [0.23, 2.768, 21.015], [0.238, 5.293, 21.199], [3.736, 1.516, 22.596], [1.694, 1.525, 18.63], [0.134, 8.11, 18.801], [1.988, 5.619, 23.015], [8.062, 7.837, 16.243], [7.665, 1.421, 14.4], [1.987, 9.248, 19.345], [5.486, 4.179, 21.489], [5.488, 0.367, 23.022], [0.235, 1.512, 22.595], [7.234, 10.546, 21.201], [6.767, 1.05, 18.348], [0.681, 9.068, 17.036], [5.252, 5.728, 15.533], [8.02, 6.713, 12.731], [3.493, 2.683, 18.886], [2.144, 10.443, 17.467], [7.237, 6.768, 22.586], [3.733, 8.016, 21.008], [0.236, 10.548, 21.194], [7.511, 2.868, 18.89], [1.985, 2.809, 22.97], [7.232, 2.769, 21.01], [6.404, 7.804, 14.742], [4.706, 7.731, 15.914], [5.489, 8.059, 22.963], [7.236, 1.517, 22.594], [3.738, 10.544, 21.207], [1.986, 4.177, 21.494], [6.455, 8.395, 17.201], [2.113, 0.727, 15.688], [9.231, 9.324, 19.359], [7.392, 4.48, 17.602], [5.486, 9.431, 21.491], [8.986, 9.433, 21.48], [5.454, 4.629, 17.168], [0.225, 2.928, 18.918], [5.236, 10.182, 15.557], [3.737, 6.764, 22.59], [1.98, 8.062, 22.961], [8.979, 2.813, 22.972], [7.232, 8.019, 21.001], [6.489, 5.875, 13.829], [1.812, 6.81, 18.536], [8.988, 5.624, 23.013], [3.736, 5.292, 21.2], [9.082, 4.08, 19.451], [8.987, 8.064, 22.951], [3.538, 7.844, 18.996], [3.733, 2.765, 21.01], [1.985, 9.43, 21.486], [2.073, 3.971, 19.396], [0.489, 4.069, 17.303], [4.433, 6.411, 17.786], [5.105, 9.281, 19.392], [9.332, 5.03, 16.658], [8.988, 0.369, 23.011], [5.487, 5.617, 23.014], [9.274, 7.004, 17.661], [3.628, 3.656, 17.061], [5.527, 10.204, 17.687], [1.982, 0.367, 23.014], [3.989, 1.06, 17.713], [7.236, 5.296, 21.198], [0.239, 8.018, 20.997], [5.484, 2.81, 22.965], [8.985, 4.181, 21.494], [5.395, 3.629, 19.12], [3.655, 8.975, 17.297], [5.127, 6.006, 12.595], [2.195, 5.499, 16.816], [7.032, 3.88, 13.797], [0.836, 8.114, 14.978], [7.174, 2.35, 12.052], [8.094, 6.057, 15.436], [1.38, 3.162, 11.861], [6.813, 9.786, 13.924], [8.479, 0.209, 18.534], [8.945, 9.245, 15.118], [8.851, 3.306, 15.652], [8.482, 10.211, 12.336], [9.822, 0.732, 13.993], [3.286, 3.227, 13.72], [5.255, 7.413, 11.545], [4.02, 1.698, 15.141], [9.189, 1.847, 18.323], [2.847, 7.353, 15.347]]}, "run_times": ["melt and quench of 2 cells with the learned potential PET-MAD, 64 runs (162 atoms): 2,185 to 7,418 s each on 4 vCPUs (AMD EPYC, Intel Xeon).", "r²SCAN relaxation in VASP, 126 runs (162 atoms): 1,263 to 5,955 s each on 16 vCPUs (AMD EPYC, Intel Xeon).", "HSE06 single point in VASP, 4 runs (162 atoms): 1,555 to 2,656 s each on 16 vCPUs (AMD EPYC)."]}